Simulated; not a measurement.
{"formula": "MgNiSi3", "space_group": "Cmmm", "property": "electric field gradients and quadrupole couplings", "method": {"name": "r²SCAN", "program": "our DFT code", "known_error": "In our tests on 74 crystals, 83 quadrupole couplings of various elements lay typically 10% from the measured ones, and within 25% four times in five, though small ones can be far off."}, "notes": ["The gradients are for atoms at rest. Vzz is the tensor's principal value of largest size. A coupling is the size of eQVzz/h, for the isotope's tabulated quadrupole moment Q (Stone, IAEA, INDC(NDS)-0833, 2021). A site's number counts its element's sites in the structure's order.", "The gradient at Ni is less sure than the known error says. In our repeats of gradients over 0.3 × 10²¹ V/m² that passed our other checks, our DFT code's and VASP's sizes differed by over a quarter at 17 of 48 sites of Ni and 12 of 44 of Ir, against 4% of all others."], "caution": "Some of these results are doubtful; see the notes after them.", "structure": {"cell": {"a": 3.775, "b": 21.094, "c": 3.844}, "sites": [["Mg", "4i", 0, 0.1638, 0], ["Ni", "4j", 0, 0.3872, 0.5], ["Si", "4i", 0, 0.4442, 0], ["Si", "4j", 0, 0.0556, 0.5], ["Si", "4j", 0, 0.2821, 0.5]], "relaxed_in": "r²SCAN", "starting_structure": "a calculated one from the Alexandria database"}, "values": {"sites": {"Mg": {"Vzz_1e21_V_per_m2": 0.67, "asymmetry": 0.11, "Vzz_axis": "along b", "isotope": "25Mg", "quadrupole_coupling_size_MHz": 3.24, "highest_NQR_line_MHz": 0.968}, "Ni": {"Vzz_1e21_V_per_m2": -2.6, "asymmetry": 0.04, "isotope": "61Ni", "quadrupole_coupling_size_MHz": 10.2, "highest_NQR_line_MHz": 5.1}, "Si1": {"Vzz_1e21_V_per_m2": 4.13, "asymmetry": 0.41}, "Si2": {"Vzz_1e21_V_per_m2": 4.35, "asymmetry": 0.39}, "Si3": {"Vzz_1e21_V_per_m2": -3.71, "asymmetry": 0.7}}}, "ground_state": {"method": "r²SCAN", "program": "our DFT code", "energy_above_hull_meV_per_atom": 71, "magnetic_order": "none"}, "notes_on_the_results": {"notes": ["At Ni, Si1, Si2 and Si3, a coarser mesh of k-points may change the gradient by up to a quarter, or by 0.04 × 10²¹ V/m² where it is small."]}, "run_times": {"this_property": ["Our DFT code, r²SCAN single point with electric field gradients, 2 runs (10 atoms): 14 s (1,512 k-points) and 21 s (2,700 k-points) on 16 vCPUs (AMD EPYC)."]}}